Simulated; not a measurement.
{"formula": "BaCaLaBiO6", "space_group": "P-1", "property": "electric field gradients and quadrupole couplings", "method": {"name": "r²SCAN", "program": "dft", "known_error": "In our tests on 74 crystals, 83 quadrupole couplings of various elements lay typically 10% from the measured ones, and within 25% four times in five, though small ones can be far off."}, "notes": ["The gradients are for atoms at rest. Vzz is the tensor's principal value of largest size. A coupling is the size of eQVzz/h, for the isotope's tabulated quadrupole moment Q (Stone, IAEA, INDC(NDS)-0833, 2021, and for Bi arXiv:2503.19488). A site's number counts its element's sites in the structure's order. The gradients are calculated with harder PAW data than usual, which can change the gradients at elements other than Bi by about a tenth.", "Spin–orbit coupling is left out, which can move the gradients at and beside Bi. In our tests it moved some heavy elements' by next to nothing, and Bi's in Bi₂Se₃ by over half.", "The remaining notes are on the crystal's structure and ground state.", "The gap in r²SCAN is typically 20 to 30% too narrow, by our tests."], "values": {"sites": {"Ba": {"Vzz_1e21_V_per_m2": 7.35, "asymmetry": 0.38, "isotope": "137Ba", "quadrupole_coupling_size_MHz": 42.0, "highest_NQR_line_MHz": 21.5}, "Ca": {"Vzz_1e21_V_per_m2": -4.48, "asymmetry": 0.08, "isotope": "43Ca", "quadrupole_coupling_size_MHz": 4.42, "highest_NQR_line_MHz": 0.946}, "La1": {"Vzz_1e21_V_per_m2": -7.83, "asymmetry": 0.02, "isotope": "139La", "quadrupole_coupling_size_MHz": 39.0, "highest_NQR_line_MHz": 8.36}, "La2": {"Vzz_1e21_V_per_m2": -8.26, "asymmetry": 0.38, "isotope": "139La", "quadrupole_coupling_size_MHz": 41.1, "highest_NQR_line_MHz": 8.69}, "Bi1": {"Vzz_1e21_V_per_m2": -9.91, "asymmetry": 0.58, "Vzz_axis": "towards a neighbouring O", "isotope": "209Bi", "quadrupole_coupling_size_MHz": 101, "highest_NQR_line_MHz": 16.4}, "Bi2": {"Vzz_1e21_V_per_m2": -9.36, "asymmetry": 0.39, "Vzz_axis": "at 17° to its shortest bond (to O)", "isotope": "209Bi", "quadrupole_coupling_size_MHz": 95.5, "highest_NQR_line_MHz": 15.7}, "O1": {"Vzz_1e21_V_per_m2": 8.17, "asymmetry": 0.06, "isotope": "17O", "quadrupole_coupling_size_MHz": 5.06, "highest_NQR_line_MHz": 1.52}, "O2": {"Vzz_1e21_V_per_m2": 8.83, "asymmetry": 0.29, "isotope": "17O", "quadrupole_coupling_size_MHz": 5.47, "highest_NQR_line_MHz": 1.61}, "O3": {"Vzz_1e21_V_per_m2": 8.71, "asymmetry": 0.26, "isotope": "17O", "quadrupole_coupling_size_MHz": 5.39, "highest_NQR_line_MHz": 1.6}, "O4": {"Vzz_1e21_V_per_m2": 8.67, "asymmetry": 0.06, "isotope": "17O", "quadrupole_coupling_size_MHz": 5.37, "highest_NQR_line_MHz": 1.61}, "O5": {"Vzz_1e21_V_per_m2": 8.54, "asymmetry": 0.11, "isotope": "17O", "quadrupole_coupling_size_MHz": 5.28, "highest_NQR_line_MHz": 1.58}, "O6": {"Vzz_1e21_V_per_m2": 8.49, "asymmetry": 0.16, "isotope": "17O", "quadrupole_coupling_size_MHz": 5.26, "highest_NQR_line_MHz": 1.57}}}, "structure": {"cell": {"a": 6.027, "b": 6.125, "c": 8.689, "alpha": 90.04, "beta": 90.36, "gamma": 90.19}, "sites": [["Ba", "2i", 0.0078, 0.5381, 0.7506], ["Ca", "2i", 0.4973, 0.0349, 0.7518], ["La", "1a", 0, 0, 0], ["La", "1h", 0.5, 0.5, 0.5], ["Bi", "1b", 0, 0, 0.5], ["Bi", "1e", 0.5, 0.5, 0], ["O", "2i", 0.116, 0.0067, 0.2673], ["O", "2i", 0.1803, 0.2868, 0.537], ["O", "2i", 0.2084, 0.3183, 0.9747], ["O", "2i", 0.2884, 0.8224, 0.5674], ["O", "2i", 0.3302, 0.7935, 0.9354], ["O", "2i", 0.4331, 0.5757, 0.2336]], "relaxed_in": "r²SCAN", "starting_structure": "a calculated one from the Materials Project"}, "ground_state": {"method": "r²SCAN", "program": "dft", "energy_above_hull_meV_per_atom": 62, "magnetic_order": "none"}, "notes_on_the_results": {"notes": ["By Löwdin's projections, Bi1's p orbital along the axis of Vzz holds 0.57 electrons, and the two across it 0.57 each on average; Bi2's p orbital along the axis of Vzz holds 0.57 electrons, and the two across it 0.57 each on average. These counts move charge from anions to cations, so they compare only between sites with like neighbours, and to about 0.03 electron. In our tests an imbalance of under 0.2 electron followed the gradient poorly.", "The remaining notes are on the crystal's structure and ground state.", "Another structure of this formula, one from the Materials Project in space group P4_2/nnm, lies 45 meV per atom below the crystal."]}, "run_times": {"this_property": ["r²SCAN single point with electric field gradients (20 atoms, 108 k-points, 800 eV cutoff): 35 s on 16 vCPUs (AMD EPYC).", "r²SCAN single point (20 atoms, 108 k-points): 17 s on 16 vCPUs (AMD EPYC).", "Together these used 14 vCPU-minutes."]}}